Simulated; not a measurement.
{"formula": "C12H14Br2N2O4Zn", "space_group": "P-1", "property": "Bader charges", "method": {"name": "r²SCAN+rVV10, with Bader's analysis of the density", "program": "our DFT code", "known_error": "In our tests on over 100 crystals, our DFT code's and VASP's mean charges of an element differed by 0.01 e in the median, and by about 0.3 e at most, in perchlorates, where our DFT code's match a calculation with all the electrons."}, "notes": ["Sites are numbered by element in the order of the structure's list, and are given only where an element's atoms differ by 0.05 e or more.", "A Bader charge is not an oxidation state: in a salt it's usually smaller, and in an alloy it also counts how the atoms share the space.", "Our own script averages the atoms' charges, and gives any maximum of the density on a bond between two like atoms of a non-metal or metalloid to those atoms.", "The remaining notes are on the crystal's structure and ground state.", "In a crystal of molecules, the gap in r²SCAN+rVV10 was typically 35 to 45% narrower than by G₀W₀ in our tests."], "caution": "The crystal's structure or ground state is in some doubt; see the notes after the results.", "structure": {"cell": {"a": 7.123, "b": 8.049, "c": 14.244, "alpha": 72.4, "beta": 73.86, "gamma": 81.56}, "sites": [["N", "2i", 0.1173, 0.289, 0.3803], ["N", "2i", 0.2116, 0.6048, 0.0803], ["H", "2i", 0.0366, 0.053, 0.0786], ["H", "2i", 0.1447, 0.3126, 0.5161], ["H", "2i", 0.1186, 0.2351, 0.9708], ["H", "2i", 0.1019, 0.2536, 0.2448], ["H", "2i", 0.1774, 0.6059, 0.9405], ["H", "2i", 0.1957, 0.6598, 0.3983], ["H", "2i", 0.286, 0.0041, 0.5689], ["H", "2i", 0.2334, -0.0538, 0.2855], ["H", "2i", 0.2349, 0.0225, 0.9747], ["H", "2i", 0.2622, 0.6047, 0.2161], ["H", "2i", 0.3949, 0.5404, 0.4475], ["H", "2i", 0.4778, 0.7657, 0.8442], ["H", "2i", 0.4332, 0.2378, 0.867], ["H", "2i", 0.4442, 0.7079, 0.3317], ["Zn", "2i", 0.122, 0.4587, 0.7397], ["C", "2i", 0.17, 0.2237, 0.4694], ["C", "2i", 0.1435, 0.1906, 0.3155], ["C", "2i", 0.1622, 0.1115, 0.0205], ["C", "2i", 0.2476, 0.0553, 0.4966], ["C", "2i", 0.2192, 0.02, 0.3394], ["C", "2i", 0.2694, 0.6467, 0.9774], ["C", "2i", 0.2708, -0.0515, 0.432], ["C", "2i", 0.3169, 0.6471, 0.1342], ["C", "2i", 0.3421, 0.6674, 0.4061], ["C", "2i", 0.4354, 0.7336, 0.9263], ["C", "2i", 0.4516, 0.2223, 0.0197], ["C", "2i", 0.486, 0.7335, 0.0863], ["O", "2i", 0.0506, 0.517, 0.126], ["O", "2i", 0.0444, 0.4551, 0.3579], ["O", "2i", 0.3387, 0.7839, 0.4651], ["O", "2i", 0.2896, 0.1409, 0.0751], ["Br", "2i", 0.1802, 0.1599, 0.7458], ["Br", "2i", 0.3628, 0.6481, 0.7129]], "relaxed_in": "r²SCAN+rVV10", "starting_structure": "a measured one from the Crystallography Open Database"}, "values": {"mean_charges_e": {"N": -0.78, "H": 0.1, "Zn": 1.15, "C": 0.33, "O": -0.93, "Br": -0.62}, "charges_of_unlike_sites_e": {"H1": 0.08, "H2": 0.14, "H3": 0.06, "H4": 0.15, "H5": 0.16, "H6": 0.07, "H7": 0.13, "H8": 0.1, "H9": 0.04, "H10": 0.16, "H11": 0.06, "H12": 0.13, "H13": 0.11, "H14": 0.05, "C1": 0.44, "C2": 0.44, "C3": 0.4, "C4": 0.05, "C5": 0.03, "C6": 0.42, "C7": 0.62, "C8": 0.44, "C9": 0.42, "C10": 0.03, "C11": 0.59, "C12": 0.02, "O1": -0.71, "O2": -0.71, "O3": -1.16, "O4": -1.16}, "mean_basin_volumes_Å3": {"N": 9.8, "H": 5.9, "Zn": 12.2, "C": 9.8, "O": 14.6, "Br": 40.1}}, "ground_state": {"method": "r²SCAN+rVV10", "program": "our DFT code", "energy_above_hull_meV_per_atom": 327, "magnetic_order": "none"}, "notes_on_the_results": {"notes": ["The remaining notes are on the crystal's structure and ground state.", "The crystal's relaxation moved far from the starting structure.", "Its volume ends 9% smaller than in the measured structure from which it began. The calculation leaves out thermal and zero-point expansion."]}, "run_times": {"this_property": ["Our DFT code, r²SCAN+rVV10 single point with Bader charges (70 atoms, 72 k-points): 27 s on 16 vCPUs (AMD EPYC)."]}}